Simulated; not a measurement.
{"material": "amorphous Ge₄₇Ag₁₇Te₃₁Se₅", "nominal_atomic_percent": {"Ag": 17.0, "Ge": 47.0, "Se": 5.0, "Te": 31.0}, "how_its_cells_were_made": "The learned potential PET-MAD-S 1.6 cooled 6 melts of about 100 atoms (starting temperature 900 to 1200 K) at 7.3 to 9.2 K/ps, under 1 GPa and with its pressure corrected to DFT's, to 45% of their starting temperature, and then to 300 K in a few ps. VASP, in r²SCAN+rVV10 without spin, then relaxed each glass's atoms and volume at 0 K. The melts were cooled under a load, which was chosen to bring six trial glasses near their measured densities. So fast a quench leaves more disorder than a real glass has, and the composition may really crystallise or unmix.", "cell": "Number 3 of 6. One cell's values scatter about the glass's.", "atoms_in_the_cell": {"Ag": 16, "Ge": 45, "Se": 5, "Te": 30}, "structure": {"method": "A learned potential's quench, last relaxed in r²SCAN+rVV10 by our DFT code.", "cubic_cell_side_angstrom": 13.634, "positions_angstrom": {"Ag": [[12.31, 5.4, 4.47], [5.96, 1.73, 2.89], [11.21, 2.46, 8.04], [6.42, 8.66, 7.3], [8.19, 3.39, 3.85], [7.85, 2.89, 6.82], [12.68, 6.45, 11.06], [5.41, 2.38, 5.68], [1.65, 0.53, 8.05], [11.64, 10.36, 13.48], [3.08, 7.54, 5.11], [9.55, 9.54, 1.82], [7.78, 11.45, 3.01], [1.81, 10.25, 6.08], [11.12, 0.99, 10.5], [10.86, 11.84, 10.86]], "Ge": [[5.65, 9.75, 12.99], [10.8, 0.66, 1.1], [10.2, 0.14, 8.23], [7.34, 1.51, 10.07], [6.05, 11.53, 1.06], [3.67, 10.22, 9.42], [4.56, 9.26, 4.07], [6.52, 7.14, 1.77], [3.68, 13.03, 11.72], [4.76, 3.97, 12.6], [8.53, 10.93, 9.92], [11.94, 2.35, 2.5], [11.58, 1.91, 4.95], [0.7, 2.43, 2.0], [2.32, 4.45, 11.9], [0.79, 4.16, 0.21], [6.94, 8.98, 3.4], [8.35, 7.29, 11.66], [7.78, 0.33, 6.35], [1.0, 8.93, 4.05], [0.22, 1.3, 10.31], [10.67, 4.32, 11.97], [6.38, 12.34, 5.0], [1.27, 0.04, 12.22], [7.08, 5.04, 11.17], [1.62, 3.33, 9.76], [1.01, 6.36, 3.93], [5.29, 6.08, 5.07], [0.51, 11.96, 8.89], [12.3, 8.03, 4.67], [10.01, 0.03, 5.08], [13.32, 5.75, 6.94], [2.72, 3.69, 7.37], [12.2, 12.29, 1.5], [7.84, 13.08, 8.71], [1.42, 10.14, 1.87], [7.67, 1.14, 12.47], [9.79, 13.6, 12.59], [9.7, 7.65, 8.31], [11.8, 12.23, 3.97], [1.5, 7.94, 0.49], [6.96, 9.27, 10.99], [5.56, 13.6, 13.26], [12.21, 5.38, 0.17], [0.22, 1.48, 6.04]], "Se": [[1.47, 9.62, 8.59], [4.96, 7.5, 13.63], [8.72, 9.88, 7.74], [11.13, 4.61, 2.25], [3.7, 10.82, 2.42]], "Te": [[0.62, 12.61, 4.95], [8.18, 3.63, 13.33], [4.86, 2.51, 10.21], [10.22, 4.05, 5.73], [5.46, 4.56, 7.28], [10.51, 9.95, 4.34], [4.76, 10.66, 6.33], [12.47, 7.9, 1.0], [8.9, 7.09, 0.62], [5.15, 7.92, 9.59], [1.69, 7.04, 11.54], [11.57, 11.54, 8.1], [8.63, 0.62, 2.76], [8.77, 11.21, 13.39], [12.28, 8.17, 7.4], [7.66, 7.27, 5.27], [4.14, 13.01, 9.1], [12.44, 2.32, 12.56], [10.69, 8.26, 10.83], [2.23, 6.35, 7.48], [8.73, 3.68, 9.42], [2.36, 5.78, 1.74], [4.33, 0.25, 4.56], [5.96, 4.69, 2.82], [3.25, 10.41, 12.12], [13.62, 11.43, 11.57], [1.74, 3.0, 4.41], [4.18, 1.88, 0.74], [12.81, 4.37, 9.2], [1.07, 13.47, 1.32]]}}, "density": {"method": "The volume that VASP's r²SCAN+rVV10 gave after the learned potential's quench.", "known_error": "It was about 4% under the measured density in 32 chalcogenide glasses and films.", "g_per_cm3": 6.04}, "thermal_conductivity": {"method": "Calculated by the harmonic theory of Allen and Feldman, in r²SCAN+rVV10 without spin, by our plane-wave PAW DFT code. That relaxed the cell's atoms again at its volume, to 0.003 eV/Å, and found its force constants by perturbation theory, at 420 eV and Γ. They were interpolated to 4×4×4 wavevectors. The long-ranged forces of the Born charges are left out in this cell, where the filled and empty levels at that k-point, which may be a defect's, lie within 0.5 eV, and the levels there are smeared by 0.05 eV. A mode's diffusivity sums its couplings to the others by the heat flux, and we gave that sum's delta function a Gaussian's standard deviation of 0.38 meV, which is four spacings of the lower half of the modes. The modes have Bose–Einstein statistics, and the structure is frozen at every temperature. Anharmonicity, the long free paths of sound waves, any electrons' heat and a film's interfaces are left out.", "known_error": "It usually reads low, and it failed its check on changes. For about 35 chalcogenide glasses and films at room temperature, it gave a median of about 0.75 of the measured value, and 0.6 to 1.15 for eight in ten. Most bulk selenides read about 0.7, as did Ge₂Sb₂Te₅, the best-measured film, while one laboratory's films and two Te-rich glasses mostly read high. It followed the changes among bulk Ge–Ga–Se glasses, but among like tellurides it did worse than assuming none. Other temperatures are unchecked, and many such glasses soften or crystallise below 600 K.", "at_300_k_w_per_m_k": 0.18, "along_x_y_and_z_at_300_k_w_per_m_k": [0.19, 0.176, 0.174], "by_temperature_w_per_m_k": {"100 K": 0.164, "150 K": 0.173, "200 K": 0.177, "250 K": 0.179, "300 K": 0.18, "400 K": 0.181, "500 K": 0.181, "600 K": 0.182}}, "run_times": ["r²SCAN+rVV10 relaxation, perturbation theory and Allen–Feldman sums in our DFT code (96 atoms): 1,957 s on 16 vCPUs (AMD EPYC)."]}